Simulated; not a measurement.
{"formula": "Ba2BiPtO6", "space_group": "Fm-3m", "property": "magnetic ordering temperature, exchange couplings and magnons", "method": {"name": "r²SCAN linear response, with a classical Monte Carlo", "program": "The DFT code and UppASD 6.0.2"}, "notes": ["These values belong to the calculated collinear order, which may well not be the real one, and another order would have others.", "The spins are turned slightly, with all the electrons free to relax, and the energy is mapped on E = −Σ J e·e over pairs of unit vectors, so a positive J favours parallel spins.", "The Curie–Weiss temperature is much rougher than an ordering temperature, and can have the wrong sign where couplings compete.", "A coupling's neighbours are the number of such pairs that an atom of its first site has, on average.", "The values leave out spin–orbit coupling.", "The remaining notes are on the crystal's structure and ground state.", "Without a U, r²SCAN can turn an insulating oxide or halide with moments into a metal.", "r²SCAN can give a metal moments that are too large, or that the real one lacks, and can choose the wrong order."], "caution": "Some of these results are doubtful; see the notes after them.", "values": {"curie_temperature_K": 62, "mean_field_temperature_K": 82, "curie_weiss_temperature_K": 82, "model_keeps_the_order": true, "magnon_bandwidth_meV": 106, "spin_wave_stiffness_meV_Å2": 361, "exchange_stiffness_pJ_per_m": 0.51, "mean_spins_with_what_they_induce_μB": {"Pt": 0.53}, "chief_couplings": [{"pair": "Pt–Pt", "distance_Å": 5.97, "neighbours": 12, "J_meV": 1.66}, {"pair": "Pt–Pt", "distance_Å": 8.44, "neighbours": 6, "J_meV": 1.04}, {"pair": "Pt–Pt", "distance_Å": 10.33, "neighbours": 24, "J_meV": -0.16}, {"pair": "Pt–Pt", "distance_Å": 13.34, "neighbours": 24, "J_meV": -0.05}]}, "structure": {"cell": {"a": 8.438}, "sites": [["Ba", "8c", 0.25, 0.25, 0.25], ["Bi", "4a", 0, 0, 0], ["Pt", "4b", 0.5, 0.5, 0.5], ["O", "24e", 0.2611, 0, 0]], "relaxed_in": "r²SCAN", "starting_structure": "a calculated one from the Open Quantum Materials Database"}, "ground_state": {"method": "r²SCAN", "program": "dft", "energy_above_hull_meV_per_atom": 64, "magnetic_order": "ferromagnetic"}, "notes_on_the_results": {"notes": ["No d or f shell in it has a moment of over 0.25 μB, so the model takes the atoms with the largest moments for its spins. Such moments needn't act as rigid spins, so its temperatures may be far off.", "An oxide or a halide without a gap is often a false metal, whose couplings can be far from the real crystal's.", "In this calculation it is a metal.", "All of one atom's couplings add up to: Pt +21.1 meV. The model fades them out between 12 and 24 Å, and each sum is of the faded ones, though the chief couplings are given whole.", "In the model this order is stable against every small turn, so no spiral, canting or other order lies lower.", "Moments this small change their size as they turn, which the model leaves out, so the temperatures may be wrong by a factor of two or more.", "The magnons are from linear spin-wave theory without anisotropy. The higher magnons would be broadened by the electrons' spin flips. The model holds these small moments at a fixed size, so its magnons may be far off.", "The response is on a k-mesh of 729 points, with a smearing of 0.1 eV.", "A metal's distant couplings converge slowly. In our test on 142 metals of up to 16 atoms, by the force theorem, a k-mesh 1.5 times as fine, with the couplings faded out by 36 Å, changed the mean-field temperature by a median 1%. It changed those stiffnesses and magnon speeds that we would give as values by a median 3%, and one in ten by over 14%, and it reversed the order's stability against small turns in 9 of the metals.", "The remaining notes are on the crystal's structure and ground state.", "Spin–orbit coupling takes the ground state's density of states at the Fermi level from 0.55 to 0.71 per eV per atom. So large a change may come from a sharp peak, and is then unreliable.", "Spin–orbit coupling takes the ground state's largest spin moment from 0.22 to 0.05 μB."]}, "run_times": {"this_property": ["r²SCAN single point with exchange couplings (10 atoms, 9×9×9 k-mesh, spin-polarised): 5.6 min on 4 vCPUs (Intel Xeon).", "UppASD, classical Heisenberg Monte Carlo temperature scan with the model's ground state and spin waves (1 spin and 190 couplings per cell, supercells of some thousands of spins): 2.5 min on 2 vCPUs (Intel Xeon).", "Together these used 28 vCPU-minutes."]}}